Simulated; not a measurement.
{"formula": "CaLa2Ni", "space_group": "Cmcm", "property": "relaxed structure and formation energy", "method": {"name": "r²SCAN", "program": "dft", "known_error": "On alloys and other crystals with few anions or none in our tests, it missed measured formation enthalpies by 0.05 eV per atom and volumes by 1.5% on average. Its competing phases and elements may have used any of our builds. Put on one zero, their energies agreed within 0.13 meV per atom in nine of ten, but about one magnetic run in fifty ended in another state."}, "notes": ["A learned potential took the relaxation's first steps, and DFT finished it. No distortion of lower symmetry was looked for, except any that an order of spins or orbitals brings, so the crystal may be unstable against one.", "The hull is built from a list of measured and predicted phases of these elements, in the same method. Most of those were relaxed by a learned potential and then loosely by DFT, which in a few left the potential's cell as it was.", "In our tests the cohesive energies of 22 transition metals missed by 0.4 eV per atom on average, and a compound carries its elements' errors in proportion.", "The states at the Fermi level are averaged over about 0.1 eV.", "The formation energy is relative to fcc Ca, double hcp La and ferromagnetic fcc Ni.", "Our list of phases has no other structure of this formula, so none was compared."], "structure": {"cell": {"a": 5.011, "b": 12.492, "c": 7.732}, "sites": [["Ca", "4c", 0, 0.0362, 0.25], ["La", "8f", 0, 0.3396, 0.0355], ["Ni", "4c", 0, 0.7946, 0.25]], "relaxed_in": "r²SCAN", "before_relaxation": {"source": "a calculated one from the Alexandria database", "space_group": "Cmcm", "cell": {"a": 5.033, "b": 12.424, "c": 7.724}, "sites": [["Ca", "4c", 0, 0.0376, 0.25], ["La", "8f", 0, 0.3431, 0.0345], ["Ni", "4c", 0, 0.7966, 0.25]]}}, "values": {"formation_energy_eV_per_atom": -0.098, "energy_above_hull_meV_per_atom": 60, "cohesive_energy_eV_per_atom": 3.75, "band_gap_eV": 0.0, "states_at_fermi_level_per_eV_per_atom": 0.8, "unenhanced_sommerfeld_coefficient_mJ_per_K2_per_mol_of_atoms": 1.89, "density_g_per_cm3": 5.17, "volume_Å3_per_atom": 30.25, "magnetic_order": "none", "dimensions_of_bonding": 3, "is_polar": false, "nearest_neighbours_Å": {"La–Ni": 2.77, "Ca–Ni": 3.02}, "neighbours": {"Ca": "1 Ni at 3.02 Å and 8 La (4 at 3.68 and 4 at 3.88 Å)", "La": "3 Ni (1 at 2.77 and 2 at 3.06 Å), 3 La (1 at 3.32 and 2 at 3.41 Å) and 4 Ca (2 at 3.68 and 2 at 3.88 Å)", "Ni": "6 La (2 at 2.77 and 4 at 3.06 Å) and 1 Ca at 3.02 Å"}, "shortest_distances_of_other_pairs_Å": {"Ca–Ca": 3.97}, "lowest_mixture_of_other_formulas": [{"formula": "La7Ni3", "space_group": "P6_3mc", "share_of_atoms": 0.625, "formation_energy_eV_per_atom": -0.2, "structure_is_from": "the Materials Project"}, {"formula": "Ca", "share_of_atoms": 0.25}, {"formula": "LaNi", "space_group": "Cmcm", "share_of_atoms": 0.125, "formation_energy_eV_per_atom": -0.264, "structure_is_from": "the Materials Project"}], "energy_above_that_mixture_meV_per_atom": 60}, "notes_on_the_results": {"notes": ["No lower state came from starting with parallel or opposed spins. The first, coarse run had moments, which died in the relaxation."]}, "run_times": {"relaxation_and_ground_state": ["The learned potential PET-OMat, first guess at the structure, which DFT may not use (8 atoms): 12 s on 4 vCPUs (AMD EPYC).", "r²SCAN single point, 9 runs (8 atoms): from 11 s (120 k-points, light settings) to 36 s (120 k-points, spin-polarised, light settings) on 4 vCPUs (AMD EPYC), summing to 3.8 min.", "r²SCAN single point (16 atoms, 60 k-points, spin-polarised, light settings): 14 s on 16 vCPUs (AMD EPYC).", "r²SCAN relaxation, 2 runs (8 atoms, 162 k-points, spin-polarised, 6 steps): 30 to 36 s each on 16 vCPUs (AMD EPYC).", "r²SCAN single point with band energies (8 atoms, 192 k-points, bands at 172 k-points): 12 s on 16 vCPUs (AMD EPYC).", "Together these used 41 vCPU-minutes."]}}